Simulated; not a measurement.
{"formula": "Fe12As5", "space_group": "R32", "property": "magnetocrystalline anisotropy and orbital moments", "method": {"name": "r²SCAN with spin–orbit coupling, in the projected form, by second variation, summed by tetrahedra, without the spins' canting", "program": "dft", "known_error": "On 20 ferromagnetic metals in our tests, given their measured structures and orders, it had the measured easy direction for 16 and the anisotropy constant within a factor of two for 10, but another order can reverse its sign. r²SCAN has no unique form for spins that can tilt. On 60 random magnets with small cells, in the DFT code but with smearing, older PAW data and coarser k-meshes, the spin–orbit part in its multicollinear form, which we trust less, differed from the projected form's by a median of 21%, and had the other sign for 6."}, "notes": ["In the calculated order, spins are parallel out to 2.84 Å, and opposed in all of the Fe1–Fe4 pairs at 2.86 Å and in none of the Fe3–Fe4 pairs at 2.92 Å. An element's sites are numbered as they come in the structure. The real crystal's pattern can be another.", "The anisotropy is for 0 K, and includes the dipolar energy. We haven't tested the orbital moments against measurements.", "The remaining notes are on the crystal's structure and ground state.", "r²SCAN puts the magnetic metals Cr, Fe and Co too low in energy beside many of their compounds, so one that has been made can seem unstable, most of all where that element is among its competing phases.", "r²SCAN can give a metal moments that are too large, or that the real one lacks, and can choose the wrong order."], "values": {"anisotropy_constant_MJ_per_m3": -0.11, "anisotropy_energy_meV_per_magnetic_atom": -0.012, "easy_plane_at_right_angles_to": "c", "direction_is_clear_of_the_k_point_error": true, "field_that_turns_it_out_of_the_plane_T": 0.18, "spin_magnetisation_T": 1.51, "orbital_moments_μB": {"spins along c": {"Fe1": 0.064, "Fe2": 0.071, "Fe3": 0.056, "Fe4": 0.072}, "spins along a": {"Fe1": 0.057, "Fe2": 0.066, "Fe3": 0.059, "Fe4": 0.069}}}, "structure": {"cell": {"a": 6.783, "c": 16.659}, "sites": [["Fe", "3a", 0, 0, 0], ["Fe", "6c", 0, 0, 0.3851], ["Fe", "9e", 0.7621, 0, 0.5], ["Fe", "18f", 0.0175, 0.2695, 0.7541], ["As", "6c", 0, 0, 0.1415], ["As", "9d", 0.6549, 0, 0]], "relaxed_in": "r²SCAN", "starting_structure": "a measured one from the Crystallography Open Database"}, "ground_state": {"method": "r²SCAN", "program": "dft", "energy_above_hull_meV_per_atom": 72, "magnetic_order": "ferrimagnetic"}, "notes_on_the_results": {"notes": ["Spin–orbit coupling is added to the collinear state by second variation. In r²SCAN the spin moments within atomic spheres are Fe1 −1.67, Fe2 2.59, Fe3 2.99, Fe4 2.81 μB.", "The spins lie in the plane at right angles to c. Along c they cost 0.0122 meV per magnetic atom more, so K = −0.106 MJ/m³, to within about 0.043 from the k-points and how they are summed.", "In meV per magnetic atom, the energy along a less that along c is made of −0.0094 from spin–orbit coupling in second variation with smearing, −0.0059 from removing the smearing and +0.0031 from the dipolar fields between the atoms (without a sample's shape). Half the change in each element's spin–orbit energy is Fe −0.0066, As −0.0025. That splits what two elements cause together equally between them, and would add up to the first part if second order were exact. The shares leave out what removing the smearing adds, so they are at best a rough guide to which element causes the anisotropy.", "Orbital moments are means over a site's atoms, projected on orthogonalised (Löwdin) atomic orbitals, in second variation, and positive where parallel to the atom's spin.", "As a magnet it has no easy axis, and so no magnetic hardness.", "The dipolar part is summed over the spin density of the run without spin–orbit coupling. It leaves out each atom's field on itself, taking an atom to be all the points that lie nearest to it. With touching spheres as the atoms, it would be +0.0028 meV per magnetic atom, in place of +0.0031.", "In its projected form, r²SCAN sees the spin density only along the direction that is being tested, so a tilt of the spins away from that direction has no exchange field. Symmetry lets the spins cant when they lie along some of these directions. The projected form leaves out the energy of that canting, which can exceed the whole anisotropy, and reverse its sign.", "The finest k-mesh has 1,728 points. The directions' energies are summed on it by tetrahedra, which have no smearing but converge more slowly with the k-mesh. The density, the spin and orbital moments and the elements' shares have a Gaussian smearing of 0.1 eV. The PAW data and the cutoff, of 561 eV, are the defaults of the DFT code."]}, "run_times": {"this_property": ["r²SCAN single point (17 atoms, 6×6×6 k-mesh, spin-polarised): 35 s on 8 vCPUs (Intel Xeon).", "NumPy and SciPy, dipolar sum over the spin density: 7 s on 8 vCPUs (Intel Xeon).", "r²SCAN single point with force-theorem magnetic anisotropy, continued from the converged state (17 atoms, 6×6×6 k-mesh, 12×12×12 k-mesh for the non-self-consistent bands, spin-polarised): 6.0 min on 8 vCPUs (Intel Xeon).", "Together these used 54 vCPU-minutes."]}}